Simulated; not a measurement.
{"formula": "Bi7Nb3O18", "space_group": "P1", "property": "point defect", "of": {"defect": "F on O's site", "site": ["O", "1a", 0.3125, 0.4678, 0.9316]}, "method": {"name": "r²SCAN supercell at one k-point, searched from several starting structures in PBEsol, corrected for its size, and set against HSE06's band edges", "program": "VASP 6.6.1, with our DFT code for the band edges and the permittivity, and pydefect 0.10.1 for the correction", "known_error": "Twenty donors' levels were 0.15 eV from measured ones on average, but the seven deeper than 0.1 eV were 0.4 off and the worst 1.4; formation energies were 0.5 eV off for Schottky and Frenkel pairs, nearly all in halides, and a like calculation of neutral oxygen vacancies was 0.8 eV off."}, "notes": ["Only the nearest neighbours are listed, so longer bonds may be left out. In such a compound of Bi and Nb, HSE06's gap may be too wide as well as too narrow, and the levels' depths err with it. The edges' error also passes into the formation energies of charged states, and of those with a shallow or localised carrier."], "caution": "Some of these results are doubtful; see the notes after them.", "values": {"host_band_gap_eV": 3.25, "stable_charges": [1, 0], "further_charges_may_be_stable": true, "transition_levels": [{"charges": "+1/0", "above_valence_band_eV": null, "below_conduction_band_eV": null}], "formation_energy_with_fermi_level_at_valence_band_top_eV": {"+1": -1.95, "0": null}, "formation_energy_with_fermi_level_in_mid_gap_eV": -0.32, "growth_for_these_energies": {"favours_the_defect": "most", "chemical_potentials_from_elements_at_0_K_eV": {"F": -3.67, "O": -2.15}, "in_equilibrium_with": ["elemental Bi", "solid Bi₂NbO₅F from the Materials Project"]}, "unpaired_electrons": {"+1": 0, "0": 1}}, "structure": {"cell": {"a": 6.668, "b": 7.623, "c": 16.656, "alpha": 103.24, "beta": 94.14, "gamma": 89.88}, "sites": [["Bi", "1a", 0, 0, 0], ["Bi", "1a", 0.0015, 0.4763, 0.9748], ["Bi", "1a", 0.1232, 0.5371, 0.6171], ["Bi", "1a", 0.1406, 0.034, 0.585], ["Bi", "1a", 0.2925, 0.9032, 0.7952], ["Bi", "1a", 0.3558, 0.3866, 0.7932], ["Bi", "1a", 0.4653, 0.7543, 0.0148], ["Bi", "1a", 0.4717, 0.2506, 0.0156], ["Bi", "1a", 0.6207, 0.8027, 0.6151], ["Bi", "1a", 0.6341, 0.2884, 0.5858], ["Bi", "1a", 0.6558, 0.0942, 0.1995], ["Bi", "1a", 0.7116, 0.5876, 0.1878], ["Bi", "1a", 0.9094, 0.7052, 0.4107], ["Bi", "1a", 0.9807, 0.2176, 0.4032], ["Nb", "1a", 0.1827, 0.8373, 0.1869], ["Nb", "1a", 0.1871, 0.3336, 0.1899], ["Nb", "1a", 0.4289, 0.4612, 0.4153], ["Nb", "1a", 0.4283, 0.9552, 0.409], ["Nb", "1a", 0.828, 0.6408, 0.7931], ["Nb", "1a", 0.832, 0.1337, 0.7889], ["O", "1a", 0.1171, 0.5028, 0.4337], ["O", "1a", 0.1224, 0.9274, 0.4429], ["O", "1a", 0.1278, 0.5774, 0.7581], ["O", "1a", 0.1327, 0.1736, 0.7752], ["O", "1a", 0.1322, 0.5953, 0.1989], ["O", "1a", 0.1592, 0.312, 0.0578], ["O", "1a", 0.1628, 0.7367, 0.0595], ["O", "1a", 0.2405, 0.0745, 0.1568], ["O", "1a", 0.2865, 0.8257, 0.6622], ["O", "1a", 0.3016, 0.9282, 0.2965], ["O", "1a", 0.3054, 0.9779, 0.9635], ["O", "1a", 0.3088, 0.3613, 0.2959], ["O", "1a", 0.3125, 0.4678, 0.9316], ["O", "1a", 0.3326, 0.3179, 0.644], ["O", "1a", 0.3511, 0.217, 0.4355], ["O", "1a", 0.4593, 0.9723, 0.5348], ["O", "1a", 0.4656, 0.6941, 0.39], ["O", "1a", 0.4696, 0.562, 0.5333], ["O", "1a", 0.4891, 0.3628, 0.1545], ["O", "1a", 0.4911, 0.7858, 0.1557], ["O", "1a", 0.5519, 0.0939, 0.8005], ["O", "1a", 0.5569, 0.6995, 0.7945], ["O", "1a", 0.6403, 0.0342, 0.0708], ["O", "1a", 0.6926, 1.0045, 0.3986], ["O", "1a", 0.6964, 0.3936, 0.3994], ["O", "1a", 0.7347, 0.5231, 0.0625], ["O", "1a", 0.7759, 0.1363, 0.6702], ["O", "1a", 0.7879, 0.5348, 0.6638], ["O", "1a", 0.8018, 0.4079, 0.8187], ["O", "1a", 0.8816, 0.7772, 0.5374], ["O", "1a", 0.8963, 0.8797, 0.7609], ["O", "1a", 0.9068, 0.1592, 0.9102], ["O", "1a", 0.9094, 0.8968, 0.1963], ["O", "1a", 0.9101, 0.2941, 0.2004], ["O", "1a", 0.9254, 0.7499, 0.9043], ["O", "1a", 0.9693, 0.2602, 0.5312]], "relaxed_in": "r²SCAN", "starting_structure": "a guess, made by putting other elements into another crystal's structure, and relaxing or resizing it with learned potentials"}, "ground_state": {"method": "r²SCAN", "program": "our DFT code", "energy_above_hull_meV_per_atom": 1, "magnetic_order": "none"}, "notes_on_the_results": {"notes": ["Charges from +1 to −1 were calculated, in a supercell of 112 atoms whose images lie 10.1 Å apart. There, at one mean-value k-point, away from Γ, VASP relaxed ten defect structures with PBEsol, and then, with r²SCAN, the best at each charge that the defect held. A relaxation stops, often at its first step in the second functional, once it is predicted to gain under 4 meV more in the first or 8 meV in the second, and that gain is counted. One that runs out of steps may have up to 50 meV left. The size correction (after Kumagai and Oba) uses a static permittivity of 44 to 188 by axis. Of three sites it is on the one that is lowest at a charge of +1, by 0.12 and 0.57 eV in PBEsol. Its other charges were started only there, and on another site its levels may differ. Of the 36 sites that O has, only three were calculated.", "Aligned by the mean electrostatic potential, HSE06's valence-band top lies 0.46 eV below r²SCAN's, and its conduction-band bottom 0.32 eV above r²SCAN's, whose gap is 2.47 eV with the supercell's settings. These values leave out spin–orbit coupling, which hardly changes the ground state's gap. Unless it is said below, a deep level stays put while those edges move, so its depth changes by that edge's shift.", "It isn't known whether the defect can turn negative.", "At a charge of +1, it has 4 Bi at 2.40 to 2.65 Å and 2 O at 2.83 to 2.90 Å, where O had 4 Bi at 2.24 to 2.58 Å and 2 O at 2.83 to 2.89 Å. At a charge of 0 the defect has the localised electron. 26% of its orbital is on one Nb, with 57% in all on three more Nb, up to 5.4 Å away. The first Nb's 6 bonds to O, of 1.91 to 2.19 Å, lengthen by between 0.00 and 0.03 Å. Farther out, three O at 4.14 to 6.78 Å move most, by 0.08 Å outwards.", "The following capture's numbers are only for information, and aren't settled, since the energy of one of its two charges isn't. At a charge of 0 the defect can capture a hole from the valence-band top, which frees 3.03 eV. The atoms then move, by 1.9 amu^½ Å in mass-weighted distance, and give 0.37 eV to phonons, so the emission peaks at 2.66 eV. Of that relaxation, 0.16 eV is the correction for the cell's size, mostly for the ions' polarisation beyond it. The motion and its forces are only those within the cell. By the forces that set off that motion, the phonons' mean energy is 71 meV, and so the Huang–Rhys factor is 5.2. That makes the band 0.38 eV wide at half its height in the cold, and 0.41 eV at 300 K. The two states' parabolas cross 4.8 eV up, which is the classical barrier to capture without light. Any error in HSE06's gap passes into these energies.", "At a charge of −1 the extra electrons spread widely from each of the search's usual starting structures that settled in PBEsol, whose conduction band lies too low. A DX centre isn't ruled out.", "At a charge of 0 the electron is loosely trapped. In our tests such ones came out up to 1.1 eV deeper than in HSE06, so that charge's energy and levels aren't settled.", "These numbers aren't settled, and are only for information. With the Fermi level at the valence-band top, the formation energy came out at 1.08 eV at a charge of 0. A localised carrier's energy is from an orbital of the distorted cell without it, and moves with its band edge from r²SCAN to HSE06. Counted from the valence-band top, the runs put the level (+1/0) at 3.03 eV.", "F₂ and O₂ are taken as no richer than at 1000 K and 1 bar, and all else is at 0 K. With the Fermi level less than 1.95 eV above the valence-band top its energy is below zero, so it would form until it had pushed the Fermi level back.", "The remaining notes are on the crystal's structure and ground state.", "Without spin–orbit coupling, a wide gap in r²SCAN of an oxide of Bi is typically within about 10% of the measured edge of absorption."]}, "run_times": {"this_property": ["Our DFT code, r²SCAN single point (56 atoms, 12 k-points): 19 s on 16 vCPUs (AMD EPYC).", "Our DFT code, HSE06 single point with band energies (56 atoms, 12 k-points, bands at 2 k-points): 11 min on 32 vCPUs (AMD EPYC).", "Our DFT code, r²SCAN single point with band energies (56 atoms, 32 k-points, bands at 4 k-points): 67 s on 16 vCPUs (Intel Xeon).", "Our DFT code, r²SCAN DFPT Γ-point phonons, permittivity and Born charges with their ground state (56 atoms, 24 k-points, further k-points of its own for the field's response): 92 min on 16 vCPUs (AMD EPYC).", "pydefect, finite-size charge corrections, 15 runs: 2 to 6 s each on 4 vCPUs, summing to 52 s.", "Its runs, timed or not, include those on the perfect crystal, and any on an element, but not those behind its hull of competing phases."]}}